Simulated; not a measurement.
{"step": "CC(O)O* → CO2* + C*", "face": "Cu(111)", "about": "Part of a network of reactions for the thermal atomic layer deposition of Cu on itself. The slab was cut from the crystal at rev-vdW-DF2's lattice (a = 3.608 Å), and is 6.2 Å thick, with its lowest 50% of atoms held. In rev-vdW-DF2's tests of this slab with Cl, CO and an adatom, a finer k-mesh than the energies' moved an energy of adsorption by up to 0.02 eV (1.4%), a wider cell (where the site was the same) by 0.03 eV (2.2%), and more held layers by 0.04 eV (3.0%), where the percentages are of those energies' mean size.", "method": "Plane-wave PAW DFT in our DFT code. rev-vdW-DF2 made the structures and vibrations, from starts that learned potentials proposed, and r²SCAN+rVV10, optB88-vdW and RPBE are single points on those structures. optB88-vdW is close kin to rev-vdW-DF2, so their agreement shows little, and RPBE has no dispersion, so it binds large fragments too weakly. A star marks what is adsorbed. Each fragment is alone in its cell on a clean face, where a film that grows is crowded and rough. Energies are electronic, with no zero-point energy unless they say so. The slab is Cu64, with its lowest 32 atoms held, in a cell of 0.90 nm² by 22.5 Å, with a dipole correction. Its k-mesh is 2×2 shifted for structures and 4×4 shifted for energies, which are extrapolated from a Gaussian smearing of 0.2 eV. Each energy had a search for lower electronic states. rev-vdW-DF2's also tested for a magnet, and the other methods have spin only where it found one. Wavenumbers are with the slab held still, so by the reduced mass the stretch of a bond to one of its atoms is too low, by up to about half where that atom is much the lighter. Reactants and products are each at their lowest found, and apart, from runs that aren't among those timed here. Atoms count as bonded within 1.22 times the sum of their covalent radii plus 0.1 Å, and hollows of different stacking aren't told apart.", "search": "The learned potential PET-MAD began 18 scans and 40 guesses with the bonds half made, and refined the lowest, which it also tried at 24 other places. Another learned potential climbed from 32 copies of the lowest tops. DFT tried 2 of the lowest paths, and a lower one may exist. Moves between sites and conformers are taken to be faster than the step. One calculator jumped between all these structures, which is the likely cause of any warning on its trajectory's energy.", "known_errors": ["Against 15 barriers of small molecules on Ru, Rh, Ir and NiAl, derived from measurements (three are those of functionals that match molecular beams, one of them RPBE), the mean absolute error was 0.41 eV (46% of the mean size) in rev-vdW-DF2, 0.50 (55%) in r²SCAN+rVV10, 0.35 (39%) in optB88-vdW and 0.16 (18%) in RPBE. On average rev-vdW-DF2 put the 7 from the gas 0.56 eV (77%) too low, the 5 splittings on the surface 0.29 eV (31%) too low and the 3 recombinations 0.28 eV (22%) too high. In rev-vdW-DF2, 29 differences between them of over 0.2 eV (0.87 on average) were 58% off, and 86% had the right sign. So rev-vdW-DF2 missed our pass mark (0.2 eV and 25%, with differences under 50% off and 85% right in sign). RPBE met it. Trends between faces are barely tested. No measured case had a halogen, a precursor or a large ligand, or was on Mo or a silicide.", "No measured case had B, Si, P, a bare cluster or a C–C scission, and the error in an energy of formation grows with each atom.", "A random 162 steps were searched again on PET-MAD alone, about three times as hard and from another seed. In rev-vdW-DF2 its top was over 0.1 eV lower (about 14% of a typical barrier) in 24, and that much higher in 11. Only 10 of the lower ones were converged saddles that lead to the products, and those were at most 0.5 eV lower.", "As a test of the program alone, VASP made r²SCAN+rVV10 single points on the same structures for 1099 steps of smaller fragments without spin. Its barriers differed from our DFT code's by a mean 0.004 eV (0.6% of their mean size), and by at most 0.03."], "outcome": "The top is a saddle that was converged on DFT's forces, with a negative curvature along its mode. DFT relaxations from its two sides gave the structures before and after it. Those could stop at 0.05 eV/Å, so either may be a shelf and no true minimum.", "top_above_the_reactants_eV": {"rev-vdW-DF2": 0.76, "r²SCAN+rVV10": 0.78, "optB88-vdW": 0.75, "RPBE": 0.69, "range": "0.09 eV, 12% of their mean size (0.03 eV without RPBE)"}, "reaction_energy_eV": {"rev-vdW-DF2": 0.43, "r²SCAN+rVV10": 0.47, "optB88-vdW": 0.41, "RPBE": 0.1, "range": "0.37 eV, 105% of their mean size (0.06 eV without RPBE)", "signs": "agree"}, "rates": {"about": "By transition-state theory, at kT/h over the highest in free energy of the top and the two sides, with no tunnelling, diffusion or count of equivalent paths. Where two fragments meet, a constant is per site, and is to be multiplied by both coverages. The adsorbate's atoms vibrate harmonically on a rigid slab, with imaginary modes and those under 50 cm⁻¹ raised to that, which understates the entropy of what is loosely bound.", "°C": [200, 300, 400], "forward": {"rev-vdW-DF2_zero_point_change_to_the_top_eV": -0.04, "rev-vdW-DF2_prefactor_over_the_top_at_300_°C_per_s": "2.4e+13", "log10_rate_constant_per_s": {"rev-vdW-DF2": [5.6, 7.0, 8.0], "r²SCAN+rVV10": [5.4, 6.9, 7.9], "optB88-vdW": [5.7, 7.1, 8.1], "RPBE": [6.3, 7.6, 8.5], "range": [0.9, 0.7, 0.6], "range_without_RPBE": [0.3, 0.2, 0.2]}}, "backward": {"rev-vdW-DF2_zero_point_change_to_the_top_eV": -0.03, "rev-vdW-DF2_prefactor_over_the_top_at_300_°C_per_s": "2.4e+11", "log10_rate_constant_per_s": {"rev-vdW-DF2": [8.1, 8.7, 9.1], "r²SCAN+rVV10": [8.4, 8.9, 9.3], "optB88-vdW": [8.0, 8.6, 9.0], "RPBE": [5.4, 6.5, 7.2], "range": [3.0, 2.4, 2.1], "range_without_RPBE": [0.4, 0.3, 0.3]}}}, "in_rev-vdW-DF2": {"apart": {"CC(O)O*": "C to 3 Cu; O to 1 Cu", "C*": "C to 3 Cu", "CO2*": "no bond to the slab"}, "along_the_path": {"before": {"eV_against_the_top_on_the_structures_mesh": -0.72, "parting_C1–C2_Å": 1.49, "bonded": "C to 3 Cu; O to 1 Cu"}, "top": {"eV_against_the_top_on_the_structures_mesh": 0.0, "parting_C1–C2_Å": 2.13, "bonded": "C to 3 Cu; O to 1 Cu"}, "after": {"eV_against_the_top_on_the_structures_mesh": -0.38, "parting_C1–C2_Å": 3.27, "bonded": "C to 3 Cu"}}, "at_the_top": {"bonds_to_the_slab_Å": {"C1–Cu(s)": [1.85, 1.85, 1.9], "O4–Cu(s)": [2.21]}, "own_bonds_Å": {"C2–O3": 1.18, "C2–O4": 1.21}, "bader_charge_e": -0.84, "bader_charges_e": {"C1": -0.63, "C2": 2.0, "O3": -1.07, "O4": -1.15}, "work_function_eV": {"clean": 5.02, "with_it": 5.62}, "d_band_centre_of_the_bonded_atoms_when_clean_eV": -2.44, "largest_move_of_a_slab_atom_Å": 0.16, "wavenumbers_cm-1": "329i 32 81 83 210 287 457 503 598 601 1197 2049", "structure_Å": "C1 0.00 0.00 1.05; C2 0.01 1.27 2.76; O3 0.02 0.51 3.66; O4 -0.01 2.40 2.31; Cu(s) -0.02 -1.66 0.13; Cu(s) -1.43 0.56 0.01; Cu(s) 1.41 0.56 -0.01; Cu(s) 0.00 2.75 0.13"}}, "run_times": ["a search for a fragment's poses with the learned potential PET-MAD (68 atoms): 414 s on 16 vCPUs (AMD EPYC).", "a search for a step's saddles with the learned potential PET-MAD (68 atoms): 381 s on 16 vCPUs (AMD EPYC).", "rev-vdW-DF2 search for a saddle and its ends in our DFT code, with the learned potential PET-MAD choosing the steps (68 atoms): 445 s on 16 vCPUs (AMD EPYC).", "rev-vdW-DF2 relaxation of a slab in our DFT code (64 atoms): 33 s on 16 vCPUs (AMD EPYC).", "rev-vdW-DF2 single point on a slab in our DFT code, with a search for lower electronic states, 3 runs (64 to 68 atoms): 61 to 814 s each on 16 vCPUs (AMD EPYC, Intel Xeon).", "r²SCAN+rVV10 single point on a slab in our DFT code, with a search for lower electronic states, 2 runs (64 to 68 atoms): 156 to 243 s each on 16 vCPUs (AMD EPYC, Intel Xeon).", "optB88-vdW single point on a slab in our DFT code, with a search for lower electronic states, 2 runs (64 to 68 atoms): 51 to 155 s each on 16 vCPUs (AMD EPYC, Intel Xeon).", "RPBE single point on a slab in our DFT code, with a search for lower electronic states, 2 runs (64 to 68 atoms): 40 to 42 s each on 16 vCPUs (AMD EPYC).", "searches for saddles and their ends with a learned potential, and not DFT (68 atoms): 24 s on one shared H100.", "rev-vdW-DF2 force constants of an adsorbate by finite differences in our DFT code (68 atoms): 274 s on 16 vCPUs (AMD EPYC)."]}